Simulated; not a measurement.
{"material": "ZrNi₂Si₂ on Si(111)", "family": "metallic compounds on silicon and germanium", "design": {"semiconductor": "Si", "face": "(111)", "contact": "ZrNi2Si2"}, "name": "ZrNi₂Si₂ on Si(111)", "semiconductor": "Si", "semiconductor_face": "(111)", "contact": "ZrNi2Si2", "contact_structure": "relaxed from COD 1530965", "contact_space_group": "I4/mmm", "spin": "none, so any magnetic order is left out", "terminating_element": null, "segregated_element": null, "method": "Periodic cells of alternating semiconductor and contact, each with two interfaces and its own orientation of the contact, which takes the strain. The learned potential PET-MAD chose each cell's endings and arrangement. Our DFT code then relaxed all but the semiconductor's middle in r²SCAN (PAW, 480 eV). A barrier joins r²SCAN's Fermi level to the bulk's HSE06 band edges through the electrostatic potential in that middle, with spin–orbit coupling in the valence edge. It and the interface energy are means of the cell's two interfaces. The interface energy is against the bulk semiconductor and the strained contact, whose strain energy is the learned potential's, at the chemical potentials given, which are in the middle of any range that is left free, and against the pure element for any added atoms. That with no reservoir has each cell at the potentials that favour it least, of those that the two crystals allow. A relaxation has settled once its forces are under 0.12 eV/Å and the next step promises under 0.03 eV, or once they are under 0.35 eV/Å and two steps have gained under 0.03 eV.", "check_against_measurements": {"summary": "This method failed its comparison with measurements on such contacts. Against published barriers of 12 compound contacts on Si and Ge, half of them sputtered nitrides and most with one reading, it was 0.30 eV off (root mean square). The difference between two contacts was 0.36 eV off, which is worse than the 0.26 eV of predicting none, and had the right sign in only 7 of 18 pairs that differ by 0.2 eV or more. Three of the nitrides, including the worst miss, had an amorphous layer at the interface, which the calculation lacks, but it fails without them too. SiGe and interface energies are unchecked. So these values are this method's, and aren't known to be a real contact's.", "properties": {}}, "notes": ["every interface is clean and at 0 K; the search lets the outer 3 to 4 Å of each crystal mix, which for a reactive metal can take up most or all of the contact, as that may be only 11 Å thick", "the search is short and can miss the lowest arrangement, and the barriers have no image lowering or band bending", "the k-mesh is shifted to leave out the zone's centre, so states at a band's very edge aren't sampled; a negative barrier means that the Fermi level lies in the band, and its size is rough", "VASP supplied the band edges' small steps from the k-mesh to the true extrema, and the spin–orbit shift"], "electron_barrier_eV": 0.49, "hole_barrier_eV": 0.63, "hse06_band_gap_eV": 1.12, "interface_energy_J_per_m2": 1.33, "interface_energy_with_no_reservoir_J_per_m2": 1.71, "values_are": "means over the cells", "cells_without_a_result": 0, "barrier_standard_error_eV": 0.09, "barrier_standard_error_is": "from these cells' scatter", "chemical_potentials_against_the_elements_eV": {"Si": 0.0, "Zr": -2.12, "Ni": -1.06}, "cells": [{"contact_face": "(101)", "contact_strains_percent": [4.9, -5.6], "area_angstrom2": 115.3, "formula": "Ni43Si193Zr24", "electron_barrier_eV": 0.5, "hole_barrier_eV": 0.62, "interface_energy_J_per_m2": 1.34, "rough_electron_barriers_at_the_semiconductors_upper_and_lower_faces_from_the_field_in_its_middle_eV": [0.65, 0.35], "k_mesh": [4, 2, 1], "largest_force_eV_per_angstrom": 0.075, "relaxation_settled": true, "thickest_mixed_layer_angstrom": 0.0, "contact_atoms": 115, "contact_atoms_over_3.6_angstrom_from_the_semiconductors": 81, "structure_from_the_learned_potential": {"lattice_angstrom": [[-1.923, 9.993, 0.0], [-11.539, 0.0, 0.0], [4.812, -3.218, 39.265]], "species": ["Ni", "Ni", "Ni", "Ni", "Ni", "Ni", "Si", "Si", "Si", "Si", "Si", "Si", "Si", "Si", "Si", "Si", "Si", "Si", "Ni", "Ni", "Ni", "Ni", "Ni", "Ni", "Zr", "Zr", "Zr", "Zr", "Zr", "Zr", "Ni", "Si", "Si", "Si", "Si", "Si", "Si", "Si", "Si", "Si", "Si", "Si", "Si", "Si", "Si", "Si", "Si", "Si", "Si", "Si", "Si", "Si", "Si", "Si", "Si", "Si", "Si", "Si", "Si", "Si", "Si", "Si", "Si", "Si", "Si", "Si", "Si", "Si", "Si", "Si", "Si", "Si", "Si", "Si", "Si", "Si", "Si", "Si", "Si", "Si", "Si", "Si", "Si", "Si", "Si", "Si", "Si", "Si", "Si", "Si", "Si", "Si", "Si", "Si", "Si", "Si", "Si", "Si", "Si", "Si", "Si", "Si", "Si", "Si", "Si", "Si", "Si", "Si", "Si", "Si", "Si", "Si", "Si", "Si", "Si", "Si", "Si", "Si", "Si", "Si", "Si", "Si", "Si", "Si", "Si", "Si", "Si", "Si", "Si", "Si", "Si", "Si", "Si", "Si", "Si", "Si", "Si", "Si", "Si", "Si", "Si", "Si", "Si", "Si", "Si", "Si", "Si", "Si", "Si", "Si", "Si", "Si", "Si", "Si", "Si", "Si", "Si", "Si", "Si", "Si", "Si", "Si", "Si", "Si", "Si", "Si", "Si", "Si", "Si", "Si", "Si", "Si", "Si", "Si", "Si", "Si", "Si", "Si", "Si", "Si", "Si", "Si", "Si", "Si", "Si", "Si", "Si", "Si", "Ni", "Ni", "Ni", "Ni", "Ni", "Ni", "Zr", "Zr", "Zr", "Zr", "Zr", "Zr", "Ni", "Ni", "Ni", "Ni", "Ni", "Ni", "Si", "Si", "Si", "Si", "Si", "Si", "Si", "Si", "Si", "Si", "Si", "Si", "Ni", "Ni", "Ni", "Ni", "Ni", "Ni", "Zr", "Zr", "Zr", "Zr", "Zr", "Zr", "Ni", "Ni", "Ni", "Ni", "Ni", "Ni", "Si", "Si", "Si", "Si", "Si", "Si", "Si", "Si", "Si", "Si", "Si", "Si", "Ni", "Ni", "Ni", "Ni", "Ni", "Ni", "Zr", "Zr", "Zr", "Zr", "Zr", "Zr"], "cartesian_positions_angstrom": [[-7.38, 6.947, -15.662], [-8.631, 3.595, -15.635], [-9.913, 0.246, -15.629], [-1.542, 6.913, -15.628], [-2.842, 3.58, -15.613], [-4.175, 0.27, -15.608], [-3.434, 5.675, -15.239], [-2.198, 9.0, -15.227], [-10.512, 2.326, -15.18], [-7.972, 9.038, -15.183], [-4.745, 2.377, -15.169], [-9.218, 5.701, -15.17], [-5.537, 6.391, -14.407], [-10.056, 9.692, -14.284], [-6.831, 3.063, -14.28], [-11.329, 6.33, -14.24], [-4.358, 9.676, -14.239], [-1.092, 3.002, -14.214], [-7.344, 5.163, -13.894], [-8.622, 1.802, -13.866], [-11.87, 8.45, -13.833], [-6.22, 8.441, -13.838], [-2.964, 1.797, -13.819], [-1.635, 5.123, -13.81], [-3.206, 7.412, -13.239], [-11.56, 0.656, -13.168], [-10.132, 4.024, -13.151], [-4.472, 4.219, -13.095], [-9.038, 7.485, -13.046], [-5.849, 0.848, -12.976], [-5.832, 6.574, -12.106], [-7.0, 4.69, -11.781], [-8.116, 1.966, -11.679], [-6.906, 8.557, -11.677], [-3.541, 2.043, -11.653], [-11.628, 8.758, -11.612], [-1.944, 5.482, -11.572], [-3.587, 9.105, -11.215], [-11.543, 2.436, -11.17], [-9.73, 5.691, -11.071], [-5.846, 2.908, -10.858], [-9.578, 9.765, -10.852], [-3.984, 6.699, -10.748], [-2.018, 3.4, -10.498], [-7.62, 6.601, -10.507], [-11.754, 6.683, -10.487], [-3.672, 0.038, -10.486], [-11.29, 0.155, -10.44], [-9.554, 3.393, -10.429], [-5.778, 3.249, -8.418], [-9.562, 9.932, -8.416], [-3.88, 6.66, -8.354], [-1.973, 3.371, -8.183], [-11.596, 6.686, -8.179], [-7.664, 6.672, -8.187], [-3.829, 0.028, -8.173], [-11.479, 0.037, -8.143], [-9.588, 3.347, -8.127], [-3.922, 4.443, -7.496], [-5.789, 1.09, -7.484], [-7.626, 4.428, -7.475], [-9.624, 7.77, -7.473], [-9.513, 1.09, -7.458], [-1.98, 7.776, -7.453], [-5.744, 7.787, -7.455], [-11.559, 4.457, -7.444], [-1.901, 1.146, -7.442], [-7.693, 4.442, -5.104], [-9.616, 7.773, -5.104], [-9.616, 1.11, -5.104], [-3.846, 4.442, -5.104], [-5.77, 7.773, -5.104], [-5.77, 1.11, -5.104], [-11.539, 4.442, -5.104], [-1.923, 7.773, -5.104], [-1.923, 1.11, -5.104], [-5.77, 5.552, -4.318], [-7.693, 8.883, -4.318], [-7.693, 2.221, -4.318], [-1.923, 5.552, -4.318], [-3.846, 8.883, -4.318], [-3.846, 2.221, -4.318], [-9.616, 5.552, -4.318], [-11.539, 8.883, -4.318], [-11.539, 2.221, -4.318], [-5.77, 5.552, -1.963], [-7.693, 8.883, -1.963], [-7.693, 2.221, -1.963], [-1.923, 5.552, -1.963], [-3.846, 8.883, -1.963], [-3.846, 2.221, -1.963], [-9.616, 5.552, -1.963], [-11.539, 8.883, -1.963], [-11.539, 2.221, -1.963], [-3.846, 6.662, -1.178], [-5.77, 9.993, -1.178], [-5.77, 3.331, -1.178], [-11.539, 6.662, -1.178], [-1.923, 9.993, -1.178], [-1.923, 3.331, -1.178], [-7.693, 6.662, -1.178], [-9.616, 9.993, -1.178], [-9.616, 3.331, -1.178], [-3.846, 6.662, 1.178], [-5.77, 9.993, 1.178], [-5.77, 3.331, 1.178], [-11.539, 6.662, 1.178], [-1.923, 9.993, 1.178], [-1.923, 3.331, 1.178], [-7.693, 6.662, 1.178], [-9.616, 9.993, 1.178], [-9.616, 3.331, 1.178], [-1.923, 7.773, 1.963], [-1.923, 1.11, 1.963], [-3.846, 4.442, 1.963], [-9.616, 7.773, 1.963], [-9.616, 1.11, 1.963], [-11.539, 4.442, 1.963], [-5.77, 7.773, 1.963], [-5.77, 1.11, 1.963], [-7.693, 4.442, 1.963], [-1.923, 7.773, 4.318], [-1.923, 1.11, 4.318], [-3.846, 4.442, 4.318], [-9.616, 7.773, 4.318], [-9.616, 1.11, 4.318], [-11.539, 4.442, 4.318], [-5.77, 7.773, 4.318], [-5.77, 1.11, 4.318], [-7.693, 4.442, 4.318], [-11.539, 8.883, 5.104], [-11.539, 2.221, 5.104], [-1.923, 5.552, 5.104], [-7.693, 8.883, 5.104], [-7.693, 2.221, 5.104], [-9.616, 5.552, 5.104], [-3.846, 8.883, 5.104], [-3.846, 2.221, 5.104], [-5.77, 5.552, 5.104], [-3.881, 2.228, 7.435], [-1.911, 5.578, 7.448], [-9.589, 5.538, 7.456], [-11.533, 8.906, 7.454], [-7.693, 8.868, 7.459], [-11.568, 2.214, 7.47], [-3.867, 8.871, 7.475], [-7.706, 2.204, 7.475], [-5.77, 5.538, 7.482], [-1.97, 3.355, 8.183], [-11.494, 6.684, 8.189], [-3.871, 0.023, 8.234], [-1.941, 9.978, 8.261], [-9.636, 3.318, 8.267], [-9.597, 9.975, 8.277], [-3.841, 6.642, 8.28], [-5.791, 3.312, 8.278], [-7.686, 6.656, 8.296], [-2.033, 3.389, 10.514], [-11.432, 6.71, 10.52], [-3.904, 0.073, 10.586], [-1.954, 9.976, 10.628], [-9.66, 3.318, 10.644], [-9.56, 9.948, 10.644], [-3.827, 6.608, 10.652], [-5.772, 3.26, 10.647], [-7.68, 6.694, 10.687], [-11.638, 4.494, 11.227], [-1.959, 1.191, 11.29], [-5.702, 7.854, 11.328], [-1.846, 7.71, 11.339], [-9.601, 1.041, 11.347], [-7.664, 4.417, 11.436], [-3.929, 4.409, 11.556], [-9.571, 7.77, 11.584], [-5.804, 1.093, 11.601], [-12.342, 4.823, 13.427], [-12.792, 7.199, 13.561], [-2.151, 1.659, 13.56], [-5.472, 8.357, 13.589], [-6.644, 5.198, 13.603], [-9.372, 0.619, 13.628], [-8.292, 3.438, 13.632], [-4.435, 4.301, 14.003], [-9.441, 7.804, 14.067], [-6.0, 1.06, 14.096], [-11.596, 0.964, 14.419], [-3.376, 7.656, 14.445], [-10.31, 4.332, 14.469], [-11.078, 6.415, 14.82], [-6.404, 3.191, 14.834], [-0.735, 3.085, 14.842], [-3.974, 9.757, 14.84], [-5.234, 6.4, 14.851], [-9.675, 9.836, 14.896], [-3.725, 2.174, 15.704], [-2.393, 5.459, 15.731], [-6.974, 8.883, 15.722], [-12.538, 8.826, 15.782], [-8.198, 5.579, 15.779], [-9.373, 2.185, 15.875], [-9.738, 7.867, 16.485], [-6.506, 1.266, 16.532], [-5.201, 4.565, 16.557], [-0.717, 1.18, 16.591], [-11.011, 4.52, 16.623], [-3.945, 7.863, 16.616], [-1.33, 3.274, 17.052], [-7.065, 3.364, 17.054], [-4.542, 9.97, 17.039], [-11.568, 6.621, 17.061], [-10.259, 9.968, 17.089], [-5.83, 6.659, 17.044], [-3.428, 3.947, 17.874], [-9.176, 3.982, 17.919], [-4.716, 0.64, 17.872], [-2.135, 7.271, 17.881], [-10.463, 0.611, 17.915], [-7.93, 7.322, 17.88], [-11.039, 2.717, 18.373], [-5.293, 2.736, 18.354], [-2.715, 9.374, 18.359], [-9.768, 6.079, 18.361], [-8.487, 9.412, 18.369], [-4.011, 6.049, 18.353], [-8.095, 1.772, 19.243], [-2.343, 1.748, 19.219], [-11.314, 8.415, 19.238], [-6.825, 5.11, 19.239], [-5.553, 8.427, 19.221], [-1.059, 5.079, 19.223], [-9.664, 4.136, 20.114], [-3.897, 4.128, 20.088], [-10.948, 0.787, 20.11], [-8.384, 7.469, 20.098], [-5.172, 0.802, 20.098], [-2.611, 7.449, 20.092], [-11.519, 2.89, 20.584], [-5.744, 2.896, 20.59], [-3.187, 9.545, 20.58], [-10.24, 6.237, 20.586], [-8.952, 9.562, 20.6], [-4.467, 6.227, 20.585], [-2.093, 3.543, 21.384], [-7.846, 3.544, 21.404], [-3.37, 0.211, 21.397], [-12.354, 6.879, 21.406], [-9.14, 0.203, 21.408], [-6.57, 6.881, 21.402], [-9.693, 2.303, 21.854], [-3.937, 2.31, 21.88], [-12.916, 8.971, 21.888], [-8.419, 5.642, 21.858], [-7.144, 8.973, 21.88], [-2.656, 5.644, 21.874], [-6.778, 1.337, 22.778], [-1.011, 1.344, 22.728], [-10.007, 8.007, 22.768], [-5.498, 4.676, 22.757], [-4.213, 8.019, 22.76], [-11.272, 4.693, 22.716]]}, "structure_relaxed_in_r2scan": {"lattice_angstrom": [[-1.923, 9.993, 0.0], [-11.539, 0.0, 0.0], [4.781, -3.213, 39.25]], "species": ["Ni", "Ni", "Ni", "Ni", "Ni", "Ni", "Si", "Si", "Si", "Si", "Si", "Si", "Si", "Si", "Si", "Si", "Si", "Si", "Ni", "Ni", "Ni", "Ni", "Ni", "Ni", "Zr", "Zr", "Zr", "Zr", "Zr", "Zr", "Ni", "Si", "Si", "Si", "Si", "Si", "Si", "Si", "Si", "Si", "Si", "Si", "Si", "Si", "Si", "Si", "Si", "Si", "Si", "Si", "Si", "Si", "Si", "Si", "Si", "Si", "Si", "Si", "Si", "Si", "Si", "Si", "Si", "Si", "Si", "Si", "Si", "Si", "Si", "Si", "Si", "Si", "Si", "Si", "Si", "Si", "Si", "Si", "Si", "Si", "Si", "Si", "Si", "Si", "Si", "Si", "Si", "Si", "Si", "Si", "Si", "Si", "Si", "Si", "Si", "Si", "Si", "Si", "Si", "Si", "Si", "Si", "Si", "Si", "Si", "Si", "Si", "Si", "Si", "Si", "Si", "Si", "Si", "Si", "Si", "Si", "Si", "Si", "Si", "Si", "Si", "Si", "Si", "Si", "Si", "Si", "Si", "Si", "Si", "Si", "Si", "Si", "Si", "Si", "Si", "Si", "Si", "Si", "Si", "Si", "Si", "Si", "Si", "Si", "Si", "Si", "Si", "Si", "Si", "Si", "Si", "Si", "Si", "Si", "Si", "Si", "Si", "Si", "Si", "Si", "Si", "Si", "Si", "Si", "Si", "Si", "Si", "Si", "Si", "Si", "Si", "Si", "Si", "Si", "Si", "Si", "Si", "Si", "Si", "Si", "Si", "Si", "Si", "Si", "Si", "Si", "Si", "Si", "Ni", "Ni", "Ni", "Ni", "Ni", "Ni", "Zr", "Zr", "Zr", "Zr", "Zr", "Zr", "Ni", "Ni", "Ni", "Ni", "Ni", "Ni", "Si", "Si", "Si", "Si", "Si", "Si", "Si", "Si", "Si", "Si", "Si", "Si", "Ni", "Ni", "Ni", "Ni", "Ni", "Ni", "Zr", "Zr", "Zr", "Zr", "Zr", "Zr", "Ni", "Ni", "Ni", "Ni", "Ni", "Ni", "Si", "Si", "Si", "Si", "Si", "Si", "Si", "Si", "Si", "Si", "Si", "Si", "Ni", "Ni", "Ni", "Ni", "Ni", "Ni", "Zr", "Zr", "Zr", "Zr", "Zr", "Zr"], "cartesian_positions_angstrom": [[-7.362, 6.937, -15.656], [-8.619, 3.594, -15.65], [-9.909, 0.24, -15.637], [-1.522, 6.896, -15.63], [-2.82, 3.57, -15.619], [-4.155, 0.255, -15.611], [-3.434, 5.661, -15.236], [-2.187, 8.983, -15.232], [-10.504, 2.321, -15.184], [-7.962, 9.032, -15.175], [-4.734, 2.356, -15.172], [-9.231, 5.684, -15.17], [-5.534, 6.382, -14.393], [-10.055, 9.686, -14.284], [-6.835, 3.054, -14.298], [-11.334, 6.315, -14.218], [-4.334, 9.682, -14.251], [-1.073, 3.012, -14.208], [-7.368, 5.16, -13.892], [-8.65, 1.796, -13.859], [-11.875, 8.437, -13.838], [-6.201, 8.445, -13.85], [-2.944, 1.799, -13.832], [-1.656, 5.121, -13.804], [-3.204, 7.404, -13.252], [-11.561, 0.641, -13.166], [-10.154, 4.009, -13.141], [-4.492, 4.176, -13.095], [-9.015, 7.459, -13.067], [-5.88, 0.851, -12.952], [-5.803, 6.557, -12.091], [-7.005, 4.689, -11.782], [-8.14, 1.983, -11.685], [-6.857, 8.542, -11.694], [-3.519, 2.025, -11.674], [-11.64, 8.752, -11.627], [-1.933, 5.473, -11.572], [-3.596, 9.085, -11.222], [-11.558, 2.439, -11.167], [-9.726, 5.711, -11.075], [-5.869, 2.898, -10.864], [-9.6, 9.783, -10.868], [-3.959, 6.678, -10.747], [-2.027, 3.4, -10.499], [-7.606, 6.607, -10.516], [-11.759, 6.691, -10.489], [-3.669, 0.042, -10.483], [-11.298, 0.163, -10.441], [-9.577, 3.409, -10.428], [-5.785, 3.253, -8.423], [-9.565, 9.939, -8.425], [-3.872, 6.656, -8.354], [-1.976, 3.366, -8.181], [-11.595, 6.69, -8.178], [-7.673, 6.677, -8.193], [-3.838, 0.023, -8.171], [-11.482, 0.037, -8.14], [-9.596, 3.354, -8.123], [-3.925, 4.443, -7.493], [-5.796, 1.095, -7.482], [-7.631, 4.434, -7.474], [-9.625, 7.779, -7.474], [-9.518, 1.094, -7.459], [-1.978, 7.777, -7.449], [-5.745, 7.779, -7.457], [-11.565, 4.46, -7.443], [-1.907, 1.141, -7.443], [-7.693, 4.442, -5.104], [-9.616, 7.773, -5.104], [-9.616, 1.11, -5.104], [-3.846, 4.442, -5.104], [-5.77, 7.773, -5.104], [-5.77, 1.11, -5.104], [-11.539, 4.442, -5.104], [-1.923, 7.773, -5.104], [-1.923, 1.11, -5.104], [-5.77, 5.552, -4.318], [-7.693, 8.883, -4.318], [-7.693, 2.221, -4.318], [-1.923, 5.552, -4.318], [-3.846, 8.883, -4.318], [-3.846, 2.221, -4.318], [-9.616, 5.552, -4.318], [-11.539, 8.883, -4.318], [-11.539, 2.221, -4.318], [-5.77, 5.552, -1.963], [-7.693, 8.883, -1.963], [-7.693, 2.221, -1.963], [-1.923, 5.552, -1.963], [-3.846, 8.883, -1.963], [-3.846, 2.221, -1.963], [-9.616, 5.552, -1.963], [-11.539, 8.883, -1.963], [-11.539, 2.221, -1.963], [-3.846, 6.662, -1.178], [-5.77, 9.993, -1.178], [-5.77, 3.331, -1.178], [-11.539, 6.662, -1.178], [-1.923, 9.993, -1.178], [-1.923, 3.331, -1.178], [-7.693, 6.662, -1.178], [-9.616, 9.993, -1.178], [-9.616, 3.331, -1.178], [-3.846, 6.662, 1.178], [-5.77, 9.993, 1.178], [-5.77, 3.331, 1.178], [-11.539, 6.662, 1.178], [-1.923, 9.993, 1.178], [-1.923, 3.331, 1.178], [-7.693, 6.662, 1.178], [-9.616, 9.993, 1.178], [-9.616, 3.331, 1.178], [-1.923, 7.773, 1.963], [-1.923, 1.11, 1.963], [-3.846, 4.442, 1.963], [-9.616, 7.773, 1.963], [-9.616, 1.11, 1.963], [-11.539, 4.442, 1.963], [-5.77, 7.773, 1.963], [-5.77, 1.11, 1.963], [-7.693, 4.442, 1.963], [-1.923, 7.773, 4.318], [-1.923, 1.11, 4.318], [-3.846, 4.442, 4.318], [-9.616, 7.773, 4.318], [-9.616, 1.11, 4.318], [-11.539, 4.442, 4.318], [-5.77, 7.773, 4.318], [-5.77, 1.11, 4.318], [-7.693, 4.442, 4.318], [-11.539, 8.883, 5.104], [-11.539, 2.221, 5.104], [-1.923, 5.552, 5.104], [-7.693, 8.883, 5.104], [-7.693, 2.221, 5.104], [-9.616, 5.552, 5.104], [-3.846, 8.883, 5.104], [-3.846, 2.221, 5.104], [-5.77, 5.552, 5.104], [-3.888, 2.23, 7.434], [-1.92, 5.577, 7.446], [-9.591, 5.538, 7.454], [-11.535, 8.911, 7.454], [-7.694, 8.87, 7.458], [-11.573, 2.212, 7.47], [-3.867, 8.874, 7.479], [-7.712, 2.213, 7.476], [-5.774, 5.543, 7.486], [-1.978, 3.354, 8.178], [-11.5, 6.684, 8.17], [-3.873, 0.026, 8.231], [-1.943, 9.978, 8.268], [-9.649, 3.318, 8.26], [-9.595, 9.982, 8.264], [-3.846, 6.645, 8.281], [-5.796, 3.317, 8.28], [-7.691, 6.66, 8.296], [-2.038, 3.385, 10.508], [-11.454, 6.701, 10.492], [-3.901, 0.076, 10.581], [-1.945, 9.981, 10.638], [-9.662, 3.328, 10.634], [-9.568, 9.962, 10.628], [-3.836, 6.614, 10.657], [-5.788, 3.276, 10.65], [-7.68, 6.693, 10.69], [-11.646, 4.493, 11.22], [-1.957, 1.19, 11.305], [-5.709, 7.859, 11.341], [-1.85, 7.711, 11.334], [-9.596, 1.056, 11.352], [-7.688, 4.417, 11.438], [-3.936, 4.412, 11.56], [-9.596, 7.774, 11.539], [-5.802, 1.1, 11.594], [-12.332, 4.822, 13.419], [-12.813, 7.195, 13.558], [-2.169, 1.654, 13.573], [-5.499, 8.351, 13.605], [-6.65, 5.211, 13.625], [-9.384, 0.622, 13.632], [-8.27, 3.453, 13.634], [-4.428, 4.289, 13.985], [-9.727, 7.907, 13.971], [-6.007, 1.061, 14.061], [-11.597, 0.965, 14.427], [-3.398, 7.645, 14.44], [-10.29, 4.334, 14.462], [-11.11, 6.392, 14.822], [-6.358, 3.17, 14.845], [-0.722, 3.088, 14.842], [-3.956, 9.752, 14.87], [-5.232, 6.374, 14.885], [-9.669, 9.866, 14.899], [-3.686, 2.193, 15.73], [-2.373, 5.473, 15.742], [-6.911, 8.907, 15.774], [-12.504, 8.831, 15.78], [-8.172, 5.514, 15.835], [-9.352, 2.181, 15.888], [-9.655, 7.832, 16.4], [-6.455, 1.25, 16.518], [-5.178, 4.552, 16.571], [-0.675, 1.18, 16.601], [-10.97, 4.511, 16.623], [-3.908, 7.858, 16.627], [-1.303, 3.274, 17.053], [-7.048, 3.329, 17.067], [-4.509, 9.966, 17.055], [-11.53, 6.619, 17.056], [-10.227, 9.938, 17.087], [-5.809, 6.649, 17.056], [-3.397, 3.962, 17.887], [-9.156, 3.971, 17.935], [-4.683, 0.655, 17.892], [-2.104, 7.283, 17.882], [-10.43, 0.611, 17.914], [-7.915, 7.327, 17.878], [-11.039, 2.714, 18.376], [-5.285, 2.746, 18.363], [-2.705, 9.384, 18.374], [-9.758, 6.078, 18.358], [-8.476, 9.422, 18.372], [-4.008, 6.061, 18.365], [-8.084, 1.759, 19.255], [-2.325, 1.756, 19.225], [-11.295, 8.406, 19.239], [-6.809, 5.109, 19.247], [-5.535, 8.429, 19.222], [-1.042, 5.08, 19.221], [-9.655, 4.119, 20.115], [-3.882, 4.125, 20.087], [-10.926, 0.776, 20.102], [-8.373, 7.458, 20.086], [-5.158, 0.8, 20.1], [-2.591, 7.438, 20.082], [-11.518, 2.875, 20.579], [-5.735, 2.891, 20.588], [-3.182, 9.535, 20.584], [-10.233, 6.22, 20.578], [-8.942, 9.547, 20.591], [-4.461, 6.223, 20.59], [-2.09, 3.554, 21.386], [-7.844, 3.546, 21.403], [-3.37, 0.222, 21.395], [-12.349, 6.882, 21.408], [-9.134, 0.201, 21.408], [-6.573, 6.889, 21.399], [-9.701, 2.3, 21.849], [-3.941, 2.325, 21.88], [-12.927, 8.974, 21.884], [-8.424, 5.642, 21.847], [-7.155, 8.979, 21.872], [-2.668, 5.649, 21.879], [-6.788, 1.338, 22.765], [-1.031, 1.341, 22.734], [-10.011, 8.005, 22.761], [-5.525, 4.676, 22.761], [-4.243, 8.017, 22.765], [-11.288, 4.679, 22.724]]}}, {"contact_face": "(101)", "contact_strains_percent": [-1.6, -6.0], "area_angstrom2": 89.7, "formula": "Ni30Si154Zr15", "electron_barrier_eV": 0.64, "hole_barrier_eV": 0.48, "interface_energy_J_per_m2": 1.34, "k_mesh": [4, 4, 1], "largest_force_eV_per_angstrom": 0.052, "relaxation_settled": true, "thickest_mixed_layer_angstrom": 0.0, "contact_atoms": 85, "contact_atoms_over_3.6_angstrom_from_the_semiconductors": 57, "structure_from_the_learned_potential": {"lattice_angstrom": [[-1.923, 9.993, 0.0], [-7.693, -6.662, 0.0], [-3.851, -1.715, 38.91]], "species": ["Ni", "Ni", "Ni", "Ni", "Ni", "Zr", "Zr", "Zr", "Zr", "Zr", "Ni", "Ni", "Ni", "Ni", "Ni", "Si", "Si", "Si", "Si", "Si", "Si", "Si", "Si", "Si", "Si", "Si", "Si", "Si", "Si", "Si", "Si", "Si", "Si", "Si", "Si", "Si", "Si", "Si", "Si", "Si", "Si", "Si", "Si", "Si", "Si", "Si", "Si", "Si", "Si", "Si", "Si", "Si", "Si", "Si", "Si", "Si", "Si", "Si", "Si", "Si", "Si", "Si", "Si", "Si", "Si", "Si", "Si", "Si", "Si", "Si", "Si", "Si", "Si", "Si", "Si", "Si", "Si", "Si", "Si", "Si", "Si", "Si", "Si", "Si", "Si", "Si", "Si", "Si", "Si", "Si", "Si", "Si", "Si", "Si", "Si", "Si", "Si", "Si", "Si", "Si", "Si", "Si", "Si", "Si", "Si", "Si", "Si", "Si", "Si", "Si", "Si", "Si", "Si", "Si", "Si", "Si", "Si", "Si", "Si", "Si", "Si", "Si", "Si", "Si", "Si", "Si", "Si", "Si", "Si", "Si", "Si", "Si", "Si", "Si", "Si", "Si", "Si", "Si", "Si", "Si", "Si", "Si", "Si", "Si", "Si", "Si", "Si", "Si", "Si", "Ni", "Ni", "Ni", "Ni", "Ni", "Zr", "Zr", "Zr", "Zr", "Zr", "Ni", "Ni", "Ni", "Ni", "Ni", "Si", "Si", "Si", "Si", "Si", "Si", "Si", "Si", "Si", "Si", "Ni", "Ni", "Ni", "Ni", "Ni", "Zr", "Zr", "Zr", "Zr", "Zr", "Ni", "Ni", "Ni", "Ni", "Ni", "Si", "Si", "Si", "Si", "Si", "Si", "Si", "Si", "Si", "Si"], "cartesian_positions_angstrom": [[-3.2, 0.743, -16.744], [-6.678, 0.132, -16.706], [-7.404, -5.202, -16.691], [-2.407, 6.119, -16.672], [-5.854, 5.428, -16.541], [-2.656, -2.121, -16.006], [-8.812, 1.948, -15.926], [-5.312, 2.582, -15.88], [-1.823, 3.18, -15.859], [-6.045, -2.844, -15.846], [-4.836, -0.292, -15.036], [-1.189, 0.5, -15.019], [-7.587, 4.488, -14.941], [-8.234, -0.94, -14.921], [-3.944, 5.033, -14.887], [-6.771, 0.715, -14.503], [-3.219, 1.088, -14.512], [-2.549, 6.766, -14.466], [-5.928, 5.73, -14.063], [-7.53, -4.649, -14.046], [-4.019, -1.865, -13.684], [-1.514, -1.178, -13.65], [-7.264, 2.773, -13.637], [-3.868, 3.162, -13.601], [-6.396, -1.398, -13.561], [-1.982, 4.705, -13.5], [-5.79, 5.583, -11.571], [-7.67, -4.463, -11.568], [-7.634, 2.269, -11.375], [-3.832, 2.334, -11.371], [-1.853, -1.134, -11.353], [-5.815, -1.157, -11.322], [-1.919, 5.465, -11.284], [-3.838, 0.029, -10.726], [-3.877, 6.619, -10.636], [-5.777, -3.392, -10.628], [-9.57, 3.375, -10.607], [-7.709, 0.026, -10.598], [-5.755, 3.416, -10.57], [-1.844, 3.259, -10.528], [-3.848, 0.014, -8.32], [-3.858, 6.654, -8.27], [-5.768, -3.349, -8.267], [-9.597, 3.343, -8.248], [-7.705, 0.02, -8.242], [-5.756, 3.362, -8.224], [-1.891, 3.298, -8.196], [-3.852, -2.212, -7.486], [-5.763, 1.123, -7.474], [-1.939, 7.78, -7.465], [-7.673, -2.215, -7.46], [-1.921, 1.083, -7.452], [-3.822, 4.442, -7.453], [-7.686, 4.447, -7.441], [-7.693, -2.221, -5.104], [-1.923, 7.773, -5.104], [-5.77, 1.11, -5.104], [-7.693, 4.442, -5.104], [-1.923, 1.11, -5.104], [-3.846, 4.442, -5.104], [-3.846, -2.221, -5.104], [-5.77, -1.11, -4.318], [-7.693, 2.221, -4.318], [-3.846, 2.221, -4.318], [-5.77, 5.552, -4.318], [-7.693, -4.442, -4.318], [-1.923, 5.552, -4.318], [-1.923, -1.11, -4.318], [-5.77, -1.11, -1.963], [-7.693, 2.221, -1.963], [-3.846, 2.221, -1.963], [-5.77, 5.552, -1.963], [-7.693, -4.442, -1.963], [-1.923, 5.552, -1.963], [-1.923, -1.11, -1.963], [-3.846, 0.0, -1.178], [-5.77, 3.331, -1.178], [-1.923, 3.331, -1.178], [-3.846, 6.662, -1.178], [-5.77, -3.331, -1.178], [-7.693, 0.0, -1.178], [-1.923, 9.993, -1.178], [-3.846, 0.0, 1.178], [-5.77, 3.331, 1.178], [-1.923, 3.331, 1.178], [-3.846, 6.662, 1.178], [-5.77, -3.331, 1.178], [-7.693, 0.0, 1.178], [-1.923, 9.993, 1.178], [-1.923, 1.11, 1.963], [-3.846, 4.442, 1.963], [-7.693, -2.221, 1.963], [-1.923, 7.773, 1.963], [-3.846, -2.221, 1.963], [-5.77, 1.11, 1.963], [-7.693, 4.442, 1.963], [-1.923, 1.11, 4.318], [-3.846, 4.442, 4.318], [-7.693, -2.221, 4.318], [-1.923, 7.773, 4.318], [-3.846, -2.221, 4.318], [-5.77, 1.11, 4.318], [-7.693, 4.442, 4.318], [-7.693, -4.442, 5.104], [-1.923, 5.552, 5.104], [-5.77, -1.11, 5.104], [-7.693, 2.221, 5.104], [-1.923, -1.11, 5.104], [-3.846, 2.221, 5.104], [-5.77, 5.552, 5.104], [-3.855, 2.215, 7.442], [-7.717, 2.219, 7.454], [-7.695, -4.413, 7.454], [-1.943, -1.118, 7.461], [-1.908, 5.543, 7.466], [-5.776, 5.54, 7.475], [-5.764, -1.119, 7.486], [-0.033, 0.034, 8.194], [-5.784, 3.301, 8.223], [-3.834, 6.641, 8.244], [-1.944, 3.318, 8.249], [-3.848, 0.017, 8.265], [-7.682, 0.008, 8.269], [-5.767, -3.345, 8.32], [-0.08, 0.071, 10.528], [-5.786, 3.247, 10.569], [-3.832, 6.639, 10.601], [-1.973, 3.288, 10.608], [-3.839, 0.06, 10.627], [-7.663, 0.042, 10.636], [-5.778, -3.36, 10.727], [-1.926, 7.861, 11.284], [-3.802, -2.173, 11.321], [-7.766, -2.2, 11.349], [-7.709, 4.326, 11.369], [-3.908, 4.393, 11.378], [-1.946, 1.132, 11.566], [-5.749, 1.078, 11.569], [-1.866, 8.624, 13.498], [-3.222, -1.931, 13.559], [-7.664, 3.497, 13.599], [-4.317, 3.88, 13.634], [-8.099, -2.148, 13.647], [-5.604, -1.47, 13.691], [-2.083, 1.326, 14.042], [-5.608, 0.93, 14.06], [-1.295, 6.56, 14.463], [-6.392, -4.419, 14.504], [-4.764, 5.949, 14.501], [-7.593, 1.629, 14.886], [-3.303, 7.604, 14.919], [-3.952, 2.174, 14.942], [-0.728, 2.835, 15.019], [-4.777, -3.04, 15.036], [-3.567, -0.49, 15.843], [-0.096, 0.151, 15.854], [-6.223, 4.079, 15.878], [-2.725, 4.708, 15.922], [-6.957, -1.212, 16.008], [-5.685, 1.231, 16.543], [-1.439, 7.201, 16.67], [-2.211, 1.872, 16.695], [-4.858, 6.529, 16.706], [-6.415, -4.078, 16.741], [-0.705, 3.399, 17.246], [-3.392, 8.097, 17.173], [-4.184, 2.73, 17.185], [-4.884, -2.565, 17.259], [-7.635, 2.081, 17.164], [-1.103, 5.487, 18.102], [-1.873, 0.151, 18.082], [-4.55, 4.796, 18.096], [-5.318, -0.464, 18.069], [-8.018, 4.148, 18.083], [-0.366, 1.663, 18.609], [-3.066, 6.358, 18.575], [-3.823, 1.039, 18.585], [-6.502, 5.664, 18.599], [-7.289, 0.372, 18.574], [-1.725, 8.8, 19.441], [-2.51, 3.459, 19.457], [-3.26, -1.848, 19.449], [-5.97, 2.805, 19.465], [-6.732, -2.525, 19.454], [-8.099, 4.573, 20.336], [-1.193, 5.943, 20.311], [-1.948, 0.574, 20.326], [-4.629, 5.248, 20.334], [-5.404, -0.049, 20.302], [-0.453, 2.08, 20.841], [-3.145, 6.812, 20.813], [-3.897, 1.466, 20.828], [-4.668, -3.872, 20.807], [-7.37, 0.798, 20.827], [-0.888, 4.179, 21.65], [-1.591, -1.116, 21.726], [-4.304, 3.513, 21.737], [-5.067, -1.784, 21.664], [-7.755, 2.864, 21.745]]}, "structure_relaxed_in_r2scan": {"lattice_angstrom": [[-1.923, 9.993, 0.0], [-7.693, -6.662, 0.0], [-3.827, -1.749, 38.902]], "species": ["Ni", "Ni", "Ni", "Ni", "Ni", "Zr", "Zr", "Zr", "Zr", "Zr", "Ni", "Ni", "Ni", "Ni", "Ni", "Si", "Si", "Si", "Si", "Si", "Si", "Si", "Si", "Si", "Si", "Si", "Si", "Si", "Si", "Si", "Si", "Si", "Si", "Si", "Si", "Si", "Si", "Si", "Si", "Si", "Si", "Si", "Si", "Si", "Si", "Si", "Si", "Si", "Si", "Si", "Si", "Si", "Si", "Si", "Si", "Si", "Si", "Si", "Si", "Si", "Si", "Si", "Si", "Si", "Si", "Si", "Si", "Si", "Si", "Si", "Si", "Si", "Si", "Si", "Si", "Si", "Si", "Si", "Si", "Si", "Si", "Si", "Si", "Si", "Si", "Si", "Si", "Si", "Si", "Si", "Si", "Si", "Si", "Si", "Si", "Si", "Si", "Si", "Si", "Si", "Si", "Si", "Si", "Si", "Si", "Si", "Si", "Si", "Si", "Si", "Si", "Si", "Si", "Si", "Si", "Si", "Si", "Si", "Si", "Si", "Si", "Si", "Si", "Si", "Si", "Si", "Si", "Si", "Si", "Si", "Si", "Si", "Si", "Si", "Si", "Si", "Si", "Si", "Si", "Si", "Si", "Si", "Si", "Si", "Si", "Si", "Si", "Si", "Si", "Ni", "Ni", "Ni", "Ni", "Ni", "Zr", "Zr", "Zr", "Zr", "Zr", "Ni", "Ni", "Ni", "Ni", "Ni", "Si", "Si", "Si", "Si", "Si", "Si", "Si", "Si", "Si", "Si", "Ni", "Ni", "Ni", "Ni", "Ni", "Zr", "Zr", "Zr", "Zr", "Zr", "Ni", "Ni", "Ni", "Ni", "Ni", "Si", "Si", "Si", "Si", "Si", "Si", "Si", "Si", "Si", "Si"], "cartesian_positions_angstrom": [[-3.217, 0.768, -16.734], [-6.703, 0.15, -16.702], [-7.437, -5.158, -16.661], [-2.418, 6.155, -16.669], [-5.877, 5.451, -16.508], [-2.648, -2.118, -16.039], [-8.82, 1.971, -15.905], [-5.332, 2.598, -15.884], [-1.869, 3.202, -15.877], [-6.05, -2.823, -15.859], [-4.838, -0.282, -15.052], [-1.199, 0.497, -15.002], [-7.627, 4.488, -14.931], [-8.232, -0.96, -14.92], [-3.957, 5.051, -14.886], [-6.781, 0.704, -14.497], [-3.227, 1.1, -14.497], [-2.534, 6.761, -14.468], [-5.952, 5.706, -14.048], [-7.552, -4.68, -14.003], [-3.986, -1.87, -13.725], [-1.523, -1.207, -13.654], [-7.153, 2.798, -13.627], [-3.92, 3.166, -13.591], [-6.352, -1.414, -13.557], [-2.007, 4.691, -13.495], [-5.796, 5.579, -11.57], [-7.679, -4.465, -11.558], [-7.625, 2.258, -11.388], [-3.832, 2.327, -11.367], [-1.858, -1.144, -11.355], [-5.81, -1.157, -11.313], [-1.913, 5.452, -11.281], [-3.837, 0.02, -10.716], [-3.873, 6.608, -10.642], [-5.78, -3.394, -10.624], [-9.567, 3.358, -10.616], [-7.7, 0.016, -10.599], [-5.755, 3.407, -10.559], [-1.852, 3.254, -10.515], [-3.846, 0.015, -8.313], [-3.856, 6.651, -8.272], [-5.766, -3.353, -8.26], [-9.595, 3.34, -8.252], [-7.709, 0.021, -8.243], [-5.755, 3.36, -8.213], [-1.889, 3.29, -8.186], [-3.848, -2.214, -7.488], [-5.764, 1.118, -7.475], [-1.937, 7.778, -7.468], [-7.672, -2.214, -7.462], [-1.918, 1.076, -7.449], [-3.819, 4.442, -7.453], [-7.686, 4.443, -7.44], [-7.693, -2.221, -5.104], [-1.923, 7.773, -5.104], [-5.77, 1.11, -5.104], [-7.693, 4.442, -5.104], [-1.923, 1.11, -5.104], [-3.846, 4.442, -5.104], [-3.846, -2.221, -5.104], [-5.77, -1.11, -4.318], [-7.693, 2.221, -4.318], [-3.846, 2.221, -4.318], [-5.77, 5.552, -4.318], [-7.693, -4.442, -4.318], [-1.923, 5.552, -4.318], [-1.923, -1.11, -4.318], [-5.77, -1.11, -1.963], [-7.693, 2.221, -1.963], [-3.846, 2.221, -1.963], [-5.77, 5.552, -1.963], [-7.693, -4.442, -1.963], [-1.923, 5.552, -1.963], [-1.923, -1.11, -1.963], [-3.846, 0.0, -1.178], [-5.77, 3.331, -1.178], [-1.923, 3.331, -1.178], [-3.846, 6.662, -1.178], [-5.77, -3.331, -1.178], [-7.693, 0.0, -1.178], [-1.923, 9.993, -1.178], [-3.846, 0.0, 1.178], [-5.77, 3.331, 1.178], [-1.923, 3.331, 1.178], [-3.846, 6.662, 1.178], [-5.77, -3.331, 1.178], [-7.693, 0.0, 1.178], [-1.923, 9.993, 1.178], [-1.923, 1.11, 1.963], [-3.846, 4.442, 1.963], [-7.693, -2.221, 1.963], [-1.923, 7.773, 1.963], [-3.846, -2.221, 1.963], [-5.77, 1.11, 1.963], [-7.693, 4.442, 1.963], [-1.923, 1.11, 4.318], [-3.846, 4.442, 4.318], [-7.693, -2.221, 4.318], [-1.923, 7.773, 4.318], [-3.846, -2.221, 4.318], [-5.77, 1.11, 4.318], [-7.693, 4.442, 4.318], [-7.693, -4.442, 5.104], [-1.923, 5.552, 5.104], [-5.77, -1.11, 5.104], [-7.693, 2.221, 5.104], [-1.923, -1.11, 5.104], [-3.846, 2.221, 5.104], [-5.77, 5.552, 5.104], [-3.854, 2.22, 7.44], [-7.722, 2.222, 7.453], [-7.699, -4.406, 7.45], [-1.946, -1.116, 7.462], [-1.91, 5.548, 7.468], [-5.777, 5.546, 7.476], [-5.768, -1.115, 7.488], [-0.036, 0.042, 8.187], [-5.786, 3.303, 8.214], [-3.832, 6.642, 8.244], [-1.945, 3.324, 8.252], [-3.85, 0.023, 8.262], [-7.685, 0.013, 8.272], [-5.772, -3.344, 8.314], [-0.074, 0.079, 10.517], [-5.787, 3.256, 10.559], [-3.841, 6.649, 10.6], [-1.975, 3.306, 10.617], [-3.839, 0.065, 10.626], [-7.669, 0.056, 10.642], [-5.781, -3.349, 10.716], [-1.935, 7.875, 11.283], [-3.808, -2.172, 11.314], [-7.761, -2.184, 11.356], [-7.709, 4.337, 11.367], [-3.917, 4.407, 11.389], [-1.94, 1.137, 11.56], [-5.746, 1.085, 11.572], [-1.843, 8.641, 13.497], [-3.268, -1.909, 13.558], [-7.623, 3.504, 13.593], [-4.392, 3.872, 13.629], [-8.098, -2.116, 13.655], [-5.636, -1.456, 13.725], [-2.07, 1.363, 14.006], [-5.594, 0.961, 14.052], [-1.318, 6.572, 14.469], [-6.393, -4.424, 14.499], [-4.762, 5.968, 14.499], [-7.589, 1.62, 14.89], [-3.312, 7.631, 14.922], [-3.921, 2.182, 14.933], [-0.728, 2.845, 15.006], [-4.783, -3.04, 15.054], [-3.572, -0.499, 15.86], [-0.06, 0.138, 15.878], [-6.214, 4.075, 15.886], [-2.725, 4.701, 15.906], [-6.974, -1.203, 16.039], [-5.67, 1.222, 16.511], [-1.435, 7.181, 16.671], [-2.186, 1.838, 16.662], [-4.843, 6.524, 16.703], [-6.407, -4.088, 16.735], [-0.702, 3.387, 17.247], [-3.384, 8.097, 17.179], [-4.16, 2.71, 17.176], [-4.884, -2.566, 17.255], [-7.619, 2.059, 17.162], [-1.112, 5.484, 18.104], [-1.866, 0.154, 18.08], [-4.537, 4.786, 18.082], [-5.32, -0.457, 18.065], [-7.999, 4.137, 18.075], [-0.355, 1.67, 18.608], [-3.071, 6.371, 18.588], [-3.821, 1.049, 18.593], [-6.486, 5.679, 18.594], [-7.292, 0.379, 18.595], [-1.724, 8.796, 19.427], [-2.496, 3.443, 19.463], [-3.262, -1.848, 19.441], [-5.958, 2.793, 19.476], [-6.726, -2.534, 19.452], [-8.082, 4.548, 20.309], [-1.195, 5.909, 20.31], [-1.938, 0.547, 20.311], [-4.61, 5.218, 20.315], [-5.404, -0.074, 20.296], [-0.438, 2.051, 20.839], [-3.143, 6.803, 20.822], [-3.893, 1.442, 20.824], [-4.646, -3.889, 20.799], [-7.375, 0.79, 20.83], [-0.874, 4.16, 21.648], [-1.598, -1.114, 21.728], [-4.296, 3.492, 21.724], [-5.055, -1.792, 21.657], [-7.755, 2.868, 21.743]]}}, {"contact_face": "(101)", "contact_strains_percent": [-1.6, -6.0], "area_angstrom2": 89.7, "formula": "Ni42Si152Zr25", "electron_barrier_eV": 0.34, "hole_barrier_eV": 0.78, "interface_energy_J_per_m2": 1.31, "k_mesh": [4, 4, 1], "largest_force_eV_per_angstrom": 0.053, "relaxation_settled": true, "thickest_mixed_layer_angstrom": 0.0, "contact_atoms": 107, "contact_atoms_over_3.6_angstrom_from_the_semiconductors": 75, "structure_from_the_learned_potential": {"lattice_angstrom": [[-1.923, 9.993, 0.0], [-7.693, -6.662, 0.0], [-3.879, -0.111, 40.401]], "species": ["Ni", "Ni", "Ni", "Ni", "Ni", "Si", "Si", "Si", "Si", "Si", "Si", "Si", "Si", "Si", "Si", "Ni", "Ni", "Ni", "Ni", "Ni", "Zr", "Zr", "Zr", "Zr", "Zr", "Ni", "Si", "Si", "Si", "Si", "Si", "Si", "Si", "Si", "Si", "Si", "Si", "Si", "Si", "Si", "Si", "Si", "Si", "Si", "Si", "Si", "Si", "Si", "Si", "Si", "Si", "Si", "Si", "Si", "Si", "Si", "Si", "Si", "Si", "Si", "Si", "Si", "Si", "Si", "Si", "Si", "Si", "Si", "Si", "Si", "Si", "Si", "Si", "Si", "Si", "Si", "Si", "Si", "Si", "Si", "Si", "Si", "Si", "Si", "Si", "Si", "Si", "Si", "Si", "Si", "Si", "Si", "Si", "Si", "Si", "Si", "Si", "Si", "Si", "Si", "Si", "Si", "Si", "Si", "Si", "Si", "Si", "Si", "Si", "Si", "Si", "Si", "Si", "Si", "Si", "Si", "Si", "Si", "Si", "Si", "Si", "Si", "Si", "Si", "Si", "Si", "Si", "Si", "Si", "Si", "Si", "Si", "Si", "Si", "Si", "Si", "Si", "Si", "Ni", "Zr", "Zr", "Zr", "Zr", "Zr", "Ni", "Ni", "Ni", "Ni", "Ni", "Si", "Si", "Si", "Si", "Si", "Si", "Si", "Si", "Si", "Si", "Ni", "Ni", "Ni", "Ni", "Ni", "Zr", "Zr", "Zr", "Zr", "Zr", "Ni", "Ni", "Ni", "Ni", "Ni", "Si", "Si", "Si", "Si", "Si", "Si", "Si", "Si", "Si", "Si", "Ni", "Ni", "Ni", "Ni", "Ni", "Zr", "Zr", "Zr", "Zr", "Zr", "Ni", "Ni", "Ni", "Ni", "Ni", "Si", "Si", "Si", "Si", "Si", "Si", "Si", "Si", "Si", "Si", "Ni", "Ni", "Ni", "Ni", "Ni", "Zr", "Zr", "Zr", "Zr", "Zr"], "cartesian_positions_angstrom": [[-7.323, 0.341, -15.719], [-1.891, 0.326, -15.727], [-0.745, 3.661, -15.709], [-4.982, 6.955, -15.693], [-6.152, 3.648, -15.673], [-3.636, -0.958, -15.296], [-2.507, 2.4, -15.279], [-1.362, 5.73, -15.222], [-7.915, 2.404, -15.212], [-6.743, 5.72, -15.207], [-5.608, -0.203, -14.39], [-6.776, -3.531, -14.267], [-2.205, 9.749, -14.264], [-3.361, 6.364, -14.24], [-4.512, 3.067, -14.246], [-7.31, -1.459, -13.864], [-0.779, 1.837, -13.856], [-1.985, -1.544, -13.837], [-6.266, 1.814, -13.794], [-5.095, 5.126, -13.773], [-3.357, 0.804, -13.244], [-2.194, 4.072, -13.148], [-4.544, -2.403, -13.096], [-8.896, 0.846, -13.046], [-7.743, 4.215, -12.959], [-5.872, -0.065, -12.069], [-7.08, -1.934, -11.737], [-0.377, 1.968, -11.658], [-1.999, -1.198, -11.612], [-6.887, 1.941, -11.622], [-5.537, 5.425, -11.599], [-3.663, 2.445, -11.16], [-2.005, 5.749, -11.062], [-5.86, -3.71, -10.836], [-1.891, 9.775, -10.829], [-4.008, 0.044, -10.73], [-7.612, -0.001, -10.454], [-4.01, 6.757, -10.45], [-5.629, 3.427, -10.426], [-1.738, 3.45, -10.4], [-5.779, -3.397, -8.402], [-9.586, 3.286, -8.408], [-3.861, -0.005, -8.346], [-3.903, 6.705, -8.148], [-7.657, 0.02, -8.147], [-5.78, 3.366, -8.129], [-1.872, 3.341, -8.114], [-1.897, 1.058, -7.516], [-3.925, -2.212, -7.477], [-7.738, 4.438, -7.47], [-1.929, 7.79, -7.462], [-7.619, -2.228, -7.453], [-5.727, 1.127, -7.443], [-3.834, 4.467, -7.433], [-7.693, -2.221, -5.104], [-1.923, 7.773, -5.104], [-5.77, 1.11, -5.104], [-7.693, 4.442, -5.104], [-1.923, 1.11, -5.104], [-3.846, 4.442, -5.104], [-3.846, -2.221, -5.104], [-5.77, -1.11, -4.318], [-7.693, 2.221, -4.318], [-3.846, 2.221, -4.318], [-5.77, 5.552, -4.318], [-7.693, -4.442, -4.318], [-1.923, 5.552, -4.318], [-1.923, -1.11, -4.318], [-5.77, -1.11, -1.963], [-7.693, 2.221, -1.963], [-3.846, 2.221, -1.963], [-5.77, 5.552, -1.963], [-7.693, -4.442, -1.963], [-1.923, 5.552, -1.963], [-1.923, -1.11, -1.963], [-3.846, 0.0, -1.178], [-5.77, 3.331, -1.178], [-1.923, 3.331, -1.178], [-3.846, 6.662, -1.178], [-5.77, -3.331, -1.178], [-7.693, 0.0, -1.178], [-1.923, 9.993, -1.178], [-3.846, 0.0, 1.178], [-5.77, 3.331, 1.178], [-1.923, 3.331, 1.178], [-3.846, 6.662, 1.178], [-5.77, -3.331, 1.178], [-7.693, 0.0, 1.178], [-1.923, 9.993, 1.178], [-1.923, 1.11, 1.963], [-3.846, 4.442, 1.963], [-7.693, -2.221, 1.963], [-1.923, 7.773, 1.963], [-3.846, -2.221, 1.963], [-5.77, 1.11, 1.963], [-7.693, 4.442, 1.963], [-1.923, 1.11, 4.318], [-3.846, 4.442, 4.318], [-7.693, -2.221, 4.318], [-1.923, 7.773, 4.318], [-3.846, -2.221, 4.318], [-5.77, 1.11, 4.318], [-7.693, 4.442, 4.318], [-7.693, -4.442, 5.104], [-1.923, 5.552, 5.104], [-5.77, -1.11, 5.104], [-7.693, 2.221, 5.104], [-1.923, -1.11, 5.104], [-3.846, 2.221, 5.104], [-5.77, 5.552, 5.104], [-7.706, -4.47, 7.435], [-5.813, -1.126, 7.444], [-3.921, 2.227, 7.452], [-1.917, -1.126, 7.462], [-5.724, 5.556, 7.469], [-7.614, 2.21, 7.476], [-1.953, 5.604, 7.517], [-1.976, 3.321, 8.11], [-5.76, -3.368, 8.127], [-3.882, -0.022, 8.146], [-9.558, 3.284, 8.148], [-7.68, 0.003, 8.346], [-5.76, 3.397, 8.398], [-3.879, 6.709, 8.407], [-2.106, 3.218, 10.398], [-5.909, -3.43, 10.422], [-9.454, 3.232, 10.451], [-3.928, -0.0, 10.453], [-7.526, -0.041, 10.731], [-3.882, 6.882, 10.827], [-5.679, 3.715, 10.831], [-1.842, 0.918, 11.051], [-7.874, -2.444, 11.154], [-7.932, 4.569, 11.596], [-1.852, 7.857, 11.613], [-4.664, -1.939, 11.623], [-3.471, 4.694, 11.655], [-4.463, 1.934, 11.731], [-5.668, 0.068, 12.069], [-5.714, 5.78, 12.951], [-2.635, -0.85, 13.037], [-6.992, 2.402, 13.088], [-1.644, 2.59, 13.144], [-8.176, -0.809, 13.242], [-6.44, -5.127, 13.774], [-5.269, -1.813, 13.797], [-1.857, 8.203, 13.837], [-3.062, 4.824, 13.854], [-4.222, 1.457, 13.858], [-7.023, -3.068, 14.25], [-0.482, 0.296, 14.239], [-3.563, 6.904, 14.263], [-4.76, 3.528, 14.264], [-5.928, 0.203, 14.391], [-6.716, 4.269, 15.205], [-3.623, -2.408, 15.211], [-2.482, 0.928, 15.22], [-1.336, 4.258, 15.279], [-7.901, 0.954, 15.295], [-5.382, -3.653, 15.674], [-8.476, 3.035, 15.692], [-3.097, 2.996, 15.706], [-1.95, 6.332, 15.726], [-4.211, -0.345, 15.718], [-3.365, 8.703, 16.566], [-4.529, 5.362, 16.558], [-7.986, -4.62, 16.571], [-5.688, 2.042, 16.588], [-6.845, -1.301, 16.608], [-2.916, 1.079, 17.446], [-4.072, -2.253, 17.435], [-1.773, 4.41, 17.481], [-7.147, 4.418, 17.434], [-8.316, 1.091, 17.484], [-4.642, -0.189, 17.96], [-5.796, -3.519, 17.945], [-3.497, 3.138, 17.959], [-8.875, 3.159, 17.952], [-2.345, 6.475, 17.968], [-6.63, 0.504, 18.828], [-7.783, -2.836, 18.83], [-5.483, 3.838, 18.82], [-1.25, 0.504, 18.822], [-4.334, 7.167, 18.82], [-2.975, -0.763, 19.342], [-6.058, 5.9, 19.335], [-1.823, 2.564, 19.344], [-7.208, 2.572, 19.337], [-8.357, -0.768, 19.342], [-2.129, 8.272, 20.196], [-3.284, 4.938, 20.195], [-6.744, -5.055, 20.196], [-4.435, 1.608, 20.197], [-5.589, -1.727, 20.197], [-1.662, 0.646, 21.065], [-4.746, 7.308, 21.058], [-8.205, -2.688, 21.063], [-5.897, 3.981, 21.056], [-7.056, 0.652, 21.057], [-3.388, -0.621, 21.58], [-6.473, 6.041, 21.577], [-2.239, 2.708, 21.579], [-7.632, 2.72, 21.57], [-8.786, -0.62, 21.571], [-5.378, 0.071, 22.431], [-6.541, -3.276, 22.447], [-4.225, 3.408, 22.44], [-7.696, -6.59, 22.456], [-3.08, 6.736, 22.44], [-1.725, -1.194, 22.965], [-4.804, 5.466, 22.954], [-0.573, 2.128, 22.966], [-5.947, 2.135, 22.919], [-7.097, -1.207, 22.915], [-8.567, 1.185, 23.786], [-2.031, 4.505, 23.806], [-7.426, 4.504, 23.823], [-3.19, 1.183, 23.833], [-4.354, -2.157, 23.824]]}, "structure_relaxed_in_r2scan": {"lattice_angstrom": [[-1.923, 9.993, 0.0], [-7.693, -6.662, 0.0], [-3.873, -0.102, 40.393]], "species": ["Ni", "Ni", "Ni", "Ni", "Ni", "Si", "Si", "Si", "Si", "Si", "Si", "Si", "Si", "Si", "Si", "Ni", "Ni", "Ni", "Ni", "Ni", "Zr", "Zr", "Zr", "Zr", "Zr", "Ni", "Si", "Si", "Si", "Si", "Si", "Si", "Si", "Si", "Si", "Si", "Si", "Si", "Si", "Si", "Si", "Si", "Si", "Si", "Si", "Si", "Si", "Si", "Si", "Si", "Si", "Si", "Si", "Si", "Si", "Si", "Si", "Si", "Si", "Si", "Si", "Si", "Si", "Si", "Si", "Si", "Si", "Si", "Si", "Si", "Si", "Si", "Si", "Si", "Si", "Si", "Si", "Si", "Si", "Si", "Si", "Si", "Si", "Si", "Si", "Si", "Si", "Si", "Si", "Si", "Si", "Si", "Si", "Si", "Si", "Si", "Si", "Si", "Si", "Si", "Si", "Si", "Si", "Si", "Si", "Si", "Si", "Si", "Si", "Si", "Si", "Si", "Si", "Si", "Si", "Si", "Si", "Si", "Si", "Si", "Si", "Si", "Si", "Si", "Si", "Si", "Si", "Si", "Si", "Si", "Si", "Si", "Si", "Si", "Si", "Si", "Si", "Si", "Ni", "Zr", "Zr", "Zr", "Zr", "Zr", "Ni", "Ni", "Ni", "Ni", "Ni", "Si", "Si", "Si", "Si", "Si", "Si", "Si", "Si", "Si", "Si", "Ni", "Ni", "Ni", "Ni", "Ni", "Zr", "Zr", "Zr", "Zr", "Zr", "Ni", "Ni", "Ni", "Ni", "Ni", "Si", "Si", "Si", "Si", "Si", "Si", "Si", "Si", "Si", "Si", "Ni", "Ni", "Ni", "Ni", "Ni", "Zr", "Zr", "Zr", "Zr", "Zr", "Ni", "Ni", "Ni", "Ni", "Ni", "Si", "Si", "Si", "Si", "Si", "Si", "Si", "Si", "Si", "Si", "Ni", "Ni", "Ni", "Ni", "Ni", "Zr", "Zr", "Zr", "Zr", "Zr"], "cartesian_positions_angstrom": [[-7.321, 0.327, -15.718], [-1.886, 0.316, -15.734], [-0.742, 3.654, -15.724], [-4.966, 6.948, -15.698], [-6.152, 3.63, -15.679], [-3.638, -0.963, -15.288], [-2.504, 2.393, -15.277], [-1.377, 5.719, -15.213], [-7.913, 2.396, -15.205], [-6.739, 5.705, -15.215], [-5.616, -0.214, -14.386], [-6.787, -3.544, -14.289], [-2.208, 9.74, -14.267], [-3.375, 6.358, -14.212], [-4.504, 3.068, -14.26], [-7.33, -1.466, -13.857], [-0.799, 1.834, -13.85], [-1.996, -1.543, -13.822], [-6.261, 1.815, -13.8], [-5.11, 5.115, -13.778], [-3.376, 0.799, -13.253], [-2.211, 4.059, -13.133], [-4.554, -2.442, -13.112], [-8.876, 0.825, -13.062], [-7.773, 4.226, -12.929], [-5.847, -0.09, -12.061], [-7.077, -1.949, -11.735], [-0.41, 1.974, -11.655], [-1.996, -1.184, -11.601], [-6.839, 1.914, -11.628], [-5.503, 5.408, -11.606], [-3.674, 2.418, -11.149], [-2.009, 5.768, -11.052], [-5.854, -3.714, -10.84], [-1.884, 9.783, -10.835], [-3.981, 0.03, -10.72], [-7.601, -0.007, -10.466], [-4.009, 6.772, -10.449], [-5.633, 3.424, -10.427], [-1.762, 3.47, -10.399], [-5.777, -3.393, -8.407], [-9.579, 3.29, -8.409], [-3.855, -0.001, -8.341], [-3.903, 6.707, -8.144], [-7.666, 0.021, -8.155], [-5.784, 3.363, -8.128], [-1.879, 3.348, -8.11], [-1.892, 1.062, -7.517], [-3.924, -2.209, -7.474], [-7.737, 4.442, -7.468], [-1.926, 7.793, -7.461], [-7.62, -2.228, -7.454], [-5.731, 1.121, -7.444], [-3.838, 4.469, -7.434], [-7.693, -2.221, -5.104], [-1.923, 7.773, -5.104], [-5.77, 1.11, -5.104], [-7.693, 4.442, -5.104], [-1.923, 1.11, -5.104], [-3.846, 4.442, -5.104], [-3.846, -2.221, -5.104], [-5.77, -1.11, -4.318], [-7.693, 2.221, -4.318], [-3.846, 2.221, -4.318], [-5.77, 5.552, -4.318], [-7.693, -4.442, -4.318], [-1.923, 5.552, -4.318], [-1.923, -1.11, -4.318], [-5.77, -1.11, -1.963], [-7.693, 2.221, -1.963], [-3.846, 2.221, -1.963], [-5.77, 5.552, -1.963], [-7.693, -4.442, -1.963], [-1.923, 5.552, -1.963], [-1.923, -1.11, -1.963], [-3.846, 0.0, -1.178], [-5.77, 3.331, -1.178], [-1.923, 3.331, -1.178], [-3.846, 6.662, -1.178], [-5.77, -3.331, -1.178], [-7.693, 0.0, -1.178], [-1.923, 9.993, -1.178], [-3.846, 0.0, 1.178], [-5.77, 3.331, 1.178], [-1.923, 3.331, 1.178], [-3.846, 6.662, 1.178], [-5.77, -3.331, 1.178], [-7.693, 0.0, 1.178], [-1.923, 9.993, 1.178], [-1.923, 1.11, 1.963], [-3.846, 4.442, 1.963], [-7.693, -2.221, 1.963], [-1.923, 7.773, 1.963], [-3.846, -2.221, 1.963], [-5.77, 1.11, 1.963], [-7.693, 4.442, 1.963], [-1.923, 1.11, 4.318], [-3.846, 4.442, 4.318], [-7.693, -2.221, 4.318], [-1.923, 7.773, 4.318], [-3.846, -2.221, 4.318], [-5.77, 1.11, 4.318], [-7.693, 4.442, 4.318], [-7.693, -4.442, 5.104], [-1.923, 5.552, 5.104], [-5.77, -1.11, 5.104], [-7.693, 2.221, 5.104], [-1.923, -1.11, 5.104], [-3.846, 2.221, 5.104], [-5.77, 5.552, 5.104], [-7.701, -4.47, 7.434], [-5.809, -1.123, 7.443], [-3.918, 2.227, 7.454], [-1.92, -1.132, 7.462], [-5.725, 5.549, 7.468], [-7.616, 2.207, 7.474], [-1.955, 5.6, 7.517], [-1.967, 3.314, 8.109], [-5.755, -3.364, 8.128], [-3.874, -0.022, 8.155], [-9.56, 3.285, 8.144], [-7.684, -0.0, 8.342], [-5.762, 3.391, 8.407], [-3.884, 6.702, 8.409], [-2.082, 3.192, 10.398], [-5.905, -3.428, 10.427], [-9.456, 3.219, 10.449], [-3.941, 0.004, 10.465], [-7.557, -0.031, 10.721], [-3.886, 6.869, 10.836], [-5.686, 3.71, 10.84], [-1.841, 0.893, 11.05], [-7.863, -2.421, 11.149], [-7.96, 4.582, 11.606], [-1.851, 7.844, 11.601], [-4.698, -1.919, 11.628], [-3.435, 4.684, 11.656], [-4.463, 1.945, 11.736], [-5.692, 0.086, 12.061], [-5.688, 5.763, 12.928], [-2.662, -0.829, 13.061], [-6.984, 2.437, 13.112], [-1.634, 2.597, 13.133], [-8.162, -0.803, 13.253], [-6.428, -5.12, 13.778], [-5.277, -1.82, 13.799], [-1.85, 8.199, 13.822], [-3.046, 4.822, 13.85], [-4.208, 1.461, 13.857], [-7.034, -3.073, 14.26], [-0.47, 0.299, 14.212], [-3.562, 6.91, 14.266], [-4.752, 3.538, 14.29], [-5.922, 0.209, 14.386], [-6.723, 4.282, 15.216], [-3.626, -2.401, 15.205], [-2.468, 0.937, 15.214], [-1.341, 4.263, 15.276], [-7.9, 0.957, 15.289], [-5.387, -3.636, 15.68], [-8.496, 3.039, 15.698], [-3.103, 3.003, 15.724], [-1.96, 6.34, 15.735], [-4.217, -0.333, 15.718], [-3.368, 8.706, 16.568], [-4.526, 5.371, 16.57], [-7.985, -4.619, 16.582], [-5.685, 2.051, 16.592], [-6.839, -1.291, 16.614], [-2.911, 1.087, 17.429], [-4.06, -2.246, 17.418], [-1.761, 4.419, 17.472], [-7.141, 4.416, 17.426], [-8.305, 1.088, 17.471], [-4.635, -0.183, 17.954], [-5.787, -3.516, 17.941], [-3.49, 3.146, 17.961], [-8.868, 3.157, 17.95], [-2.342, 6.482, 17.966], [-6.634, 0.509, 18.831], [-7.785, -2.825, 18.829], [-5.492, 3.847, 18.821], [-1.258, 0.508, 18.814], [-4.343, 7.174, 18.82], [-2.989, -0.754, 19.342], [-6.072, 5.909, 19.346], [-1.829, 2.573, 19.341], [-7.219, 2.577, 19.342], [-8.371, -0.756, 19.344], [-2.135, 8.278, 20.201], [-3.286, 4.941, 20.192], [-6.744, -5.052, 20.197], [-4.432, 1.611, 20.202], [-5.583, -1.726, 20.192], [-1.647, 0.643, 21.048], [-4.73, 7.306, 21.052], [-8.193, -2.687, 21.053], [-5.89, 3.979, 21.054], [-7.041, 0.646, 21.05], [-3.376, -0.622, 21.574], [-6.461, 6.044, 21.58], [-2.226, 2.705, 21.574], [-7.627, 2.715, 21.566], [-8.777, -0.619, 21.563], [-5.377, 0.071, 22.428], [-6.544, -3.266, 22.444], [-4.228, 3.406, 22.433], [-7.702, -6.587, 22.453], [-3.084, 6.736, 22.44], [-1.735, -1.194, 22.976], [-4.807, 5.466, 22.965], [-0.578, 2.136, 22.969], [-5.957, 2.134, 22.922], [-7.107, -1.198, 22.923], [-8.571, 1.182, 23.779], [-2.033, 4.502, 23.801], [-7.425, 4.51, 23.812], [-3.192, 1.182, 23.823], [-4.35, -2.153, 23.825]]}}], "notes_on_the_results": {"notes": ["the search could add or remove atoms at the chemical potentials given, as if from a reservoir, and the interface energy includes what that gained; had the two crystals been their only source, with pure elements left over, the same cells would give 1.71 J/m², or less if those elements reacted in turn"]}, "run_times": ["structure search with the learned potential PET-MAD, 3 runs (199 to 260 atoms): 770 to 1,196 s each on 16 vCPUs (Intel Xeon).", "r²SCAN relaxation in our DFT code, 3 runs (199 to 260 atoms): 165 to 669 s each on 16 vCPUs (AMD EPYC).", "r²SCAN single point in our DFT code (260 atoms): 1,014 s on 60 vCPUs (AMD EPYC).", "r²SCAN single point in our DFT code (199 atoms): 241 s on 16 vCPUs (AMD EPYC).", "r²SCAN single point in our DFT code (219 atoms): 208 s on 60 vCPUs (Intel Xeon)."]}